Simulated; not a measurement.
{"formula": "IrCuAu", "space_group": "P4/nmm", "property": "relaxed structure and formation energy", "method": {"name": "r²SCAN", "program": "dft", "known_error": "On alloys and other crystals with few anions or none in our tests, it missed measured formation enthalpies by 0.05 eV per atom and volumes by 1.5% on average. Its competing phases and elements may have used any of our builds. Put on one zero, their energies agreed within 0.13 meV per atom in nine of ten, but about one magnetic run in fifty ended in another state."}, "notes": ["A learned potential took the relaxation's first steps, and DFT finished it. No distortion of lower symmetry was looked for, except any that an order of spins or orbitals brings, so the crystal may be unstable against one.", "The values with spin–orbit coupling rest on a further run, with no atom moved. All the others leave it out.", "The hull is built from a list of measured and predicted phases of these elements, in the same method. Most of those were relaxed by a learned potential and then loosely by DFT, which in a few left the potential's cell as it was.", "In our tests the cohesive energies of 22 transition metals missed by 0.4 eV per atom on average, and a compound carries its elements' errors in proportion.", "The states at the Fermi level are averaged over about 0.1 eV.", "The formation energy is relative to fcc Ir, fcc Cu and fcc Au.", "Our list of phases has no other structure of this formula, so none was compared."], "values": {"formation_energy_eV_per_atom": 0.026, "energy_above_hull_meV_per_atom": 63, "cohesive_energy_eV_per_atom": 4.79, "band_gap_eV": 0.0, "states_at_fermi_level_per_eV_per_atom": 0.37, "unenhanced_sommerfeld_coefficient_mJ_per_K2_per_mol_of_atoms": 0.86, "density_g_per_cm3": 17.29, "volume_Å3_per_atom": 14.5, "magnetic_order": "none", "formation_energy_with_spin_orbit_eV_per_atom": 0.019, "band_gap_with_spin_orbit_eV": 0.0, "states_at_fermi_level_with_spin_orbit_per_eV_per_atom": 0.41, "dimensions_of_bonding": 3, "is_polar": false, "nearest_neighbours_Å": {"Ir–Ir": 2.64, "Ir–Cu": 2.66, "Cu–Au": 2.72}, "neighbours": {"Ir": "8 Ir (4 at 2.64 and 4 at 2.75 Å) and 4 Cu at 2.66 Å [cuboctahedron]", "Cu": "4 Ir at 2.66 Å, 4 Au at 2.72 Å and 4 Cu at 2.75 Å [cuboctahedron]", "Au": "4 Cu at 2.72 Å and 8 Au (4 at 2.75 and 4 at 3.01 Å) [cuboctahedron]"}, "shortest_distances_of_other_pairs_Å": {"Ir–Au": 3.7}, "lowest_mixture_of_other_formulas": [{"formula": "CuAu", "space_group": "P4/mmm", "share_of_atoms": 0.667, "formation_energy_eV_per_atom": -0.055, "structure_is_from": "the Materials Project"}, {"formula": "Ir", "share_of_atoms": 0.333}], "energy_above_that_mixture_meV_per_atom": 63}, "structure": {"origin_choice": 2, "cell": {"a": 2.753, "c": 11.478}, "sites": [["Ir", "2c", 0.25, 0.25, 0.0775], ["Cu", "2c", 0.25, 0.25, 0.7651], ["Au", "2c", 0.25, 0.25, 0.3999]], "relaxed_in": "r²SCAN", "before_relaxation": {"source": "a calculated one from the Alexandria database", "space_group": "P4/nmm", "origin_choice": 2, "cell": {"a": 2.785, "c": 11.57}, "sites": [["Ir", "2c", 0.25, 0.25, 0.0772], ["Cu", "2c", 0.25, 0.25, 0.7653], ["Au", "2c", 0.25, 0.25, 0.4005]]}}, "notes_on_the_results": {"notes": ["No lower state came from starting with parallel or opposed spins."]}, "run_times": {"relaxation_and_ground_state": ["The learned potential PET-MAD, first guess at the structure, which DFT may not use (6 atoms): 11 s on 4 vCPUs (AMD EPYC).", "r²SCAN single point, 11 runs: from 5 s (6 atoms, 392 k-points, light settings) to 19 s (12 atoms, 196 k-points, spin-polarised, light settings) on 4 vCPUs (AMD EPYC), summing to 2.0 min.", "r²SCAN single point (12 atoms, 200 k-points, spin-polarised, light settings): 8 s on 16 vCPUs (AMD EPYC).", "r²SCAN relaxation (6 atoms, 484 k-points, 7 steps): 18 s on 4 vCPUs (AMD EPYC).", "r²SCAN single point with band energies (6 atoms, 512 k-points, bands at 241 k-points): 15 s on 4 vCPUs (AMD EPYC).", "r²SCAN single point with density of states (6 atoms, 363 k-points, 2,904-point k-mesh for the density of states): 15 s on 4 vCPUs (AMD EPYC).", "r²SCAN+SOC single point with density of states (6 atoms, 363 k-points, 2,904-point k-mesh for the density of states): 17 s on 16 vCPUs (AMD EPYC).", "Together these used 19 vCPU-minutes."]}}